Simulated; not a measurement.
{"formula": "Y6Zn23", "space_group": "Fm-3m", "property": "plasma frequency and Fermi velocity", "method": {"name": "r²SCAN", "program": "The DFT code and BoltzTraP2 26.3.1", "known_error": "In our tests on 28 metals, its plasma frequencies missed the measured ones by 13% in the median and were mostly too high, most of all in the magnets Fe and FeSn, at 1.7 and 2.6 times the measured."}, "notes": ["BoltzTraP2 interpolated the bands from 286 irreducible k-points. The sums over the Fermi surface are at 300 K, without spin–orbit coupling. The plasma frequency is Drude's, unscreened. All electrons are taken to have one mean free path λ, which isn't calculated. Correlations that make electrons heavier are left out."], "values": {"plasma_frequency_eV": 3.3, "rms_fermi_velocity_1e5_m_per_s": 4.83, "resistivity_times_mean_free_path_1e-16_ohm_m2": 23.4}, "structure": {"cell": {"a": 12.565}, "sites": [["Y", "24e", 0.2915, 0, 0], ["Zn", "4a", 0, 0, 0], ["Zn", "24d", 0, 0.25, 0.25], ["Zn", "32f", 0.1239, 0.1239, 0.1239], ["Zn", "32f", 0.3277, 0.3277, 0.3277]], "relaxed_in": "r²SCAN", "starting_structure": "a calculated one from the Materials Project"}, "ground_state": {"method": "r²SCAN", "program": "dft", "energy_above_hull_meV_per_atom": 19, "magnetic_order": "none"}, "notes_on_the_results": {"notes": ["On their own k-mesh, these sums have 0.31 states per eV and atom at the Fermi level."]}, "run_times": {"this_property": ["r²SCAN single point with band energies, 9 runs (29 atoms, 5×5×5 k-mesh): from 12 s (bands at 16 k-points) to 80 s (bands at 320 k-points) on 16 vCPUs (AMD EPYC), summing to 7.8 min.", "BoltzTraP2, band interpolation and Boltzmann transport, 5 runs (29 atoms): from 2 s (8 bands, 16 irreducible k-points) to 6 s (8 bands, 120 irreducible k-points) on 4 vCPUs (Intel Xeon), summing to 19 s.", "Together these used 2.1 vCPU-hours."]}}